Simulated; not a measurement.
{"formula": "PtGe4", "space_group": "Ccce", "property": "relaxed structure and formation energy", "method": {"name": "r²SCAN", "program": "dft", "known_error": "On alloys and other crystals with few anions or none in our tests, it missed measured formation enthalpies by 0.05 eV per atom and volumes by 1.5% on average. Its competing phases and elements may have used any of our builds. Put on one zero, their energies agreed within 0.13 meV per atom in nine of ten, but about one magnetic run in fifty ended in another state."}, "notes": ["A learned potential took the relaxation's first steps, and DFT finished it. No distortion of lower symmetry was looked for, except any that an order of spins or orbitals brings, so the crystal may be unstable against one.", "The values with spin–orbit coupling rest on a further run, with no atom moved. All the others leave it out.", "The hull is built from a list of measured and predicted phases of these elements, in the same method. Most of those were relaxed by a learned potential and then loosely by DFT, which in a few left the potential's cell as it was.", "In our tests the cohesive energies of 22 transition metals missed by 0.4 eV per atom on average, and a compound carries its elements' errors in proportion.", "The states at the Fermi level are averaged over about 0.1 eV.", "The formation energy is relative to fcc Pt and diamond Ge."], "structure": {"origin_choice": 2, "cell": {"a": 5.895, "b": 10.298, "c": 5.855}, "sites": [["Pt", "4a", 0, 0.25, 0.25], ["Ge", "16i", 0.1625, 0.1177, 0.5962]], "relaxed_in": "r²SCAN", "before_relaxation": {"source": "a calculated one from the Alexandria database", "space_group": "Ccce", "origin_choice": 2, "cell": {"a": 6.01, "b": 10.258, "c": 5.987}, "sites": [["Pt", "4a", 0, 0.25, 0.25], ["Ge", "16i", 0.1595, 0.1209, 0.5953]]}}, "values": {"formation_energy_eV_per_atom": -0.041, "energy_above_hull_meV_per_atom": 163, "cohesive_energy_eV_per_atom": 4.28, "band_gap_eV": 0.0, "states_at_fermi_level_per_eV_per_atom": 0.16, "unenhanced_sommerfeld_coefficient_mJ_per_K2_per_mol_of_atoms": 0.38, "density_g_per_cm3": 9.07, "volume_Å3_per_atom": 17.77, "magnetic_order": "none", "formation_energy_with_spin_orbit_eV_per_atom": -0.037, "band_gap_with_spin_orbit_eV": 0.0, "states_at_fermi_level_with_spin_orbit_per_eV_per_atom": 0.15, "dimensions_of_bonding": 3, "is_polar": false, "nearest_neighbours_Å": {"Pt–Ge": 2.57}, "neighbours": {"Pt": "8 Ge (4 at 2.57 and 4 at 2.62 Å) [square antiprism]", "Ge": "2 Pt at 2.57 and 2.62 Å and 2 Ge at 2.63 and 2.64 Å"}, "lowest_mixture_of_other_formulas": [{"formula": "Pt2Ge3", "space_group": "Pnma", "share_of_atoms": 0.5, "formation_energy_eV_per_atom": -0.408, "structure_is_from": "the Materials Project"}, {"formula": "Ge", "share_of_atoms": 0.5}], "energy_above_that_mixture_meV_per_atom": 163}, "notes_on_the_results": {"notes": ["Learned potentials relaxed some other structures of this formula and put them higher, and DFT didn't calculate them, so one may still be lower. The nearest is in space group P4/nbm, and is estimated to lie about 35 meV per atom higher.", "The relaxed crystal is itself among the listed phases, one built by analogy with a form of PtSn₄.", "No moments survive from a start with parallel spins.", "Its electrons could fill whole bands, but these overlap the next by at least 0.71 eV."]}, "run_times": {"relaxation_and_ground_state": ["The learned potential PET-MAD, first guess at the structure, which DFT may not use (10 atoms): 12 s on 4 vCPUs (AMD EPYC).", "r²SCAN single point, 4 runs (10 atoms): from 7 s (72 k-points, spin-polarised) to 46 s (560 k-points) on 4 vCPUs (Intel Xeon), summing to 93 s.", "r²SCAN relaxation (10 atoms, 240 k-points, 5 steps): 45 s on 4 vCPUs (Intel Xeon Platinum 8259CL).", "r²SCAN single point with band energies, 3 runs (10 atoms, 256 k-points): from 18 s (bands at 23 k-points) to 2.2 min (bands at 696 k-points) on 4 vCPUs (Intel Xeon), summing to 3.0 min.", "r²SCAN single point with band energies (10 atoms, 256 k-points, bands at 19 k-points): 8 s on 16 vCPUs (AMD EPYC).", "r²SCAN single point with density of states (10 atoms, 5×5×5 k-mesh, 10×10×10 k-mesh for the density of states): 19 s on 4 vCPUs (Intel Xeon 6975P-C).", "r²SCAN+SOC single point with density of states (10 atoms, 5×5×5 k-mesh, 10×10×10 k-mesh for the density of states): 3 s on one H100 GPU.", "Together these used 26 vCPU-minutes and 3 s of an H100."]}}